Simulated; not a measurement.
{"formula": "Na2WO4", "space_group": "Fd-3m", "property": "relaxed structure and ground state", "method": {"name": "BEEF-vdW", "program": "VASP 6.6.1", "in_general": "The crystal is relaxed with density functional theory in VASP, a plane-wave PAW code, using BEEF-vdW, a nonlocal van der Waals functional that was trained on molecules, solids and surfaces, with spin. DFT starts from a learned potential's guess (PET-MAD or PET-OMat) where that lies near the starting structure, and from the starting structure too where the guess goes far. A few collinear magnetic orders are tried wherever a moment survives, and the relaxation keeps the starting symmetry unless such an order lowers it. All this is at 0 K, for perfectly ordered crystals, without zero-point energy, spin–orbit coupling or a Hubbard U. VASP gives the energies, forces and stresses, and our own optimiser moves the atoms and the cell, with the stress corrected for the finite cutoff."}, "structure": {"origin_choice": 2, "cell": {"a": 9.271}, "sites": [["Na", "16c", 0, 0, 0], ["W", "8b", 0.375, 0.375, 0.375], ["O", "32e", 0.2629, 0.2629, 0.2629]], "relaxed_in": "BEEF-vdW", "starting_structure": "a measured one from the Crystallography Open Database", "before_relaxation": {"space_group": "Fd-3m", "origin_choice": 2, "cell": {"a": 9.13}, "sites": [["Na", "16c", 0, 0, 0], ["W", "8b", 0.375, 0.375, 0.375], ["O", "32e", 0.2622, 0.2622, 0.2622]]}}, "values": {"volume_Å3_per_atom": 14.23, "density_g_per_cm3": 4.9, "formation_energy_eV_per_atom": -2.227, "band_gap_eV": 5.13, "least_direct_gap_eV": 5.17, "magnetic_order": "none"}, "measured": ["Measured at 298 K: a = 9.130 Å (Fortes, Acta Crystallographica E, 2015; COD 2240656). The relaxed volume is 4.7% larger. In the measured cell, the relaxed fractional coordinates put every atom within 0.02 Å of its measured place."], "notes_on_the_results": {"notes": ["Relaxed Na₂WO₄: space group Fd-3m, 14 atoms in the primitive cell, 14.23 Å³ per atom, 4.90 g/cm³", "Neighbours: Na has 6 O at 2.44 Å [NaO₆ octahedron, angles 85 to 95°]. W has 4 O at 1.80 Å [WO₄ tetrahedron]. O has 1 W at 1.80 Å and 3 Na at 2.44 Å. The shortest Na–Na distance is 3.28 Å and Na–W 3.84 Å.", "Formation energy: −2.227 eV per atom, from bcc Na (space group Im-3m), bcc W (space group Im-3m) and O₂ molecules.", "Magnetism: no moments survive from a start with parallel spins.", "Band gap (BEEF-vdW): 5.13 eV, indirect, from Γ to a point near k = (0.63, 0, 0). The least direct gap is 5.17 eV, at Γ. Here k is in the reciprocal axes of the conventional cell."]}, "run_times": {"this_calculation": ["VASP, BEEF-vdW single point, 2 runs (14 atoms): 42 s (3×3×3 k-mesh, spin-polarised, light settings) and 94 s (5×5×5 k-mesh) on 16 vCPUs (AMD EPYC).", "The learned potential PET-OMat, finite-difference Hessian to precondition DFT's relaxation (14 atoms): 8 s on 4 vCPUs (AMD EPYC).", "VASP, BEEF-vdW relaxation (14 atoms, 3×3×3 k-mesh, 3 steps): 17 min on 16 vCPUs (AMD EPYC).", "VASP, BEEF-vdW single point with band energies (14 atoms, 4×4×4 k-mesh, bands at 41 k-points): 1.7 min on 16 vCPUs (AMD EPYC).", "Together these used 5.6 vCPU-hours."]}}